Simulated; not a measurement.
{"formula": "RbTl2LaCl6", "space_group": "R3", "property": "band gap", "method": {"name": "HSE06, without phonons or spin–orbit coupling, but for the values that name the coupling", "program": "dft", "known_error": "In our tests on ten halides of Tl or Pb, HSE06 without spin–orbit coupling missed the measured gap by 0.3 eV on average, either way."}, "notes": ["The change that spin–orbit coupling makes to the gap is from HSE06 made self-consistent with it.", "In our tests on five halides of Tl or Pb, HSE06's gap with the coupling was 0.4 to 1.0 eV narrower than the measured one.", "Coordinates of k are in the reciprocal axes of the conventional cell."], "caution": "The crystal's structure or ground state is in some doubt; see the notes after the results.", "structure": {"cell": {"a": 8.025, "c": 18.564}, "sites": [["Rb", "3a", 0, 0, 0], ["Tl", "3a", 0, 0, 0.2264], ["Tl", "3a", 0, 0, 0.7417], ["La", "3a", 0, 0, 0.5168], ["Cl", "9b", -0.0044, 0.2622, 0.6157], ["Cl", "9b", 0.0602, 0.7231, 0.1127]], "relaxed_in": "r²SCAN+rVV10", "starting_structure": "a calculated one from the Alexandria database"}, "values": {"band_gap_eV": 5.25, "gap_type": "indirect", "valence_top_at": "Γ", "conduction_bottom_at": "zone-boundary point k = (0, 0.5, 1)", "least_direct_gap_eV": 5.45, "least_direct_gap_at": "zone-boundary point k = (0, 0.5, 1)", "band_gap_with_spin_orbit_eV": 4.9, "least_direct_gap_with_spin_orbit_eV": 5.04}, "ground_state": {"method": "r²SCAN+rVV10", "program": "dft", "energy_above_hull_meV_per_atom": 83, "band_gap_eV": 4.48, "band_gap_with_spin_orbit_eV": 4.24, "magnetic_order": "none"}, "notes_on_the_results": {"notes": ["The remaining notes are on the crystal's structure and ground state.", "The crystal's relaxation moved far from the starting structure."]}, "run_times": {"this_property": ["HSE06 single point with band energies, 2 runs (10 atoms, 16 k-points): 8 s (bands at 1 k-point) and 11 s (bands at 3 k-points) on 16 vCPUs (AMD EPYC).", "HSE06+SOC single point with band energies (10 atoms, 16 k-points, bands at 1 k-point): 1.8 min on 16 vCPUs (Intel Xeon).", "Together these used 34 vCPU-minutes."]}}